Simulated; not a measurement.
{"material": "amorphous SiO₂/largely crystalline HfO₂ with an oxide layer of 75% Nd and 25% In", "family": "dipole layers between amorphous silica and largely crystalline hafnia", "design": {"dopant": "In", "codopant": "Nd", "share": 75}, "added_cations_1e14_per_cm2": {"In": 1.81, "Nd": 5.44}, "method": "Learned potentials made this structure. NEP89 quenched the two films, and PET-MAD relaxed them, and then, with every mass set to 25 u, melted the middle of the stack at 5000 K, held it at 3200 K for 4.5 ps, cooled it to 1400 K in 9 ps and then to 100 K, and relaxed it. r²SCAN in our DFT code at 500 eV (PAW, Γ point, dipole correction) then relaxed it for up to 12 steps, towards 0.12 eV/Å. Atoms tagged 0 stayed where the potentials put them, and those tagged 2 moved as one body. The undoped stacks' and crystalline oxides' values were calculated beforehand in our DFT code, with the same PAW files. A threshold shift is the vacuum step of a blank, which is the same stack with a layer of HfO₂, less this stack's. The learned potential is poor for open 4f shells, so it melted La in place of Nd, and only the DFT relaxation tells the two apart. There Nd is trivalent, with its 4f electrons held in the core, so their levels are left out of the gap.", "check_against_measurements": "This method missed its check: for six elements, differences between mean shifts were 0.32 V off, where 0.25 was allowed and predicting no change gives 0.44. That supports a large change's direction, and not its size. The other quantities are unchecked. No measured shift was compared for In. No measured shift was compared for Nd.", "limits": "There is no silicon channel, gate metal or fixed charge, and the layer was put at the interface by hand. The potentials have no explicit long-range electrostatics. PET-MAD's energies favour large dipoles more than r²SCAN's do, so it probably exaggerates differences between layers. The slab's free faces can set its gap. The melt's height is fixed by an assumed volume for each oxide, which the added thickness mostly repeats.", "note": "This is one small glass. Its step scatters from glass to glass by 0.6 to 1.2 V, depending on the layer, so only the mean of many is a prediction. A state's shares are as our DFT code divides it among the atoms, and another division would give other shares.", "caution": "Some of these results are doubtful; see the notes after them.", "zero_of_the_shifts": "The blank only adds HfO₂ to HfO₂, which should shift nothing, yet its vacuum step lies 0.26 ± 0.05 V from that of the stack with no layer, for an unknown cause. So the zero of these shifts is unsure by about that much, and those from the blank were mostly more negative than the measured ones.", "threshold_shift_of_all_cells_V": {"mean": -0.506, "standard_error": 0.07, "cells": 128, "mean_from_the_stack_with_no_layer": -0.242}, "r2SCAN": {"vacuum_step_hafnia_less_silica_eV": -0.579, "slab_gap_eV": 3.75, "highest_filled_state_shares": {"O": 0.95, "Si": 0.0, "Hf": 0.04, "Nd": 0.01, "In": 0.0}, "lowest_empty_state_shares": {"O": 0.54, "Si": 0.03, "Hf": 0.08, "Nd": 0.04, "In": 0.3}, "threshold_shift_V": -1.317, "largest_force_left_eV_per_angstrom": 0.977, "dopants": {"In": {"effective_coordination_number": 4.19, "oxygen_bond_angstrom": 2.113, "share_of_its_oxygens_on_Si": 0.25, "share_of_its_oxygens_on_Hf": 0.62}, "Nd": {"effective_coordination_number": 5.39, "oxygen_bond_angstrom": 2.376, "share_of_its_oxygens_on_Si": 0.47, "share_of_its_oxygens_on_Hf": 0.6}}, "Si_O_Si_bridges": 41, "oxygens_on_one_Si": 14, "O_O_bonds": 0}, "structure_from_the_learned_potentials": {"cell_angstrom": [10.5, 10.5, 29.0], "elements": "O O O O Si Si O Si Si Si Si O O Si O O O O Si O O O Si O O O Si Si O Si Si Si Si O O O O Si O O O Si O Si O O O O Si O O O O O O Si Si O Si O O O O O Si O O O O Si O O Hf O O O O O O O O O O O O O O Hf O Hf O Hf O O Hf O O O O O Hf Hf O Hf O O O O O Hf O Hf Hf Hf O Hf O Hf O Hf O O O O O O Hf Hf Hf O Hf O O O Hf Hf Hf O O O O Hf Hf O Nd Nd In Nd O O O Nd Nd Nd In O O O O O O O O O", "tags": "11100110101111110100100100100100010101110111101110000011010011101010010111211112112221122211221212112121222222211222121212121112221211212112111211111111111111111111", "positions_angstrom": [[1.607, 4.128, 11.022], [1.618, 6.645, 12.431], [8.589, 5.022, 15.125], [1.158, 9.436, 7.19], [10.282, 9.322, 7.996], [5.302, 6.837, 12.867], [3.813, 0.074, 10.881], [3.871, 9.848, 6.504], [1.055, 3.244, 12.314], [7.702, 5.45, 6.456], [4.316, 0.048, 9.317], [3.32, 7.227, 10.204], [0.856, 6.581, 10.032], [1.87, 7.425, 10.995], [6.196, 0.19, 11.909], [10.001, 2.828, 11.965], [6.388, 6.367, 6.256], [0.916, 4.435, 13.554], [8.786, 3.986, 8.849], [4.925, 8.612, 6.334], [10.303, 4.365, 9.111], [4.45, 1.598, 8.826], [5.206, 7.167, 7.017], [9.887, 10.166, 12.285], [5.641, 7.363, 8.582], [8.546, 9.056, 5.416], [4.451, 8.173, 15.182], [4.771, 2.083, 7.312], [7.656, 3.997, 5.721], [1.119, 5.008, 9.741], [1.164, 9.407, 5.578], [3.706, 4.853, 7.912], [9.131, 0.048, 5.819], [4.703, 5.111, 9.266], [3.899, 6.18, 6.977], [8.1, 3.853, 10.334], [9.299, 10.493, 7.449], [8.861, 3.947, 11.84], [2.738, 2.326, 15.125], [4.356, 6.638, 15.586], [9.624, 7.906, 7.536], [9.286, 9.926, 10.81], [3.125, 9.052, 15.554], [6.969, 10.174, 10.579], [5.858, 9.99, 9.407], [0.422, 7.996, 5.17], [4.633, 2.392, 11.693], [5.614, 6.815, 11.19], [4.784, 6.726, 9.806], [3.931, 3.467, 7.081], [6.352, 2.299, 7.18], [4.395, 0.877, 6.269], [0.125, 0.099, 5.113], [2.744, 9.601, 5.32], [8.262, 0.664, 10.303], [4.728, 0.86, 12.042], [9.46, 7.758, 5.9], [1.699, 8.944, 11.297], [7.792, 2.586, 6.527], [8.871, 6.288, 5.68], [4.543, 5.431, 13.052], [7.954, 8.895, 10.888], [6.823, 6.794, 13.38], [8.246, 1.367, 5.537], [4.219, 1.737, 14.919], [8.867, 2.793, 7.738], [1.812, 1.909, 12.611], [2.251, 5.004, 8.611], [7.91, 5.144, 8.061], [0.283, 5.924, 13.033], [3.472, 9.816, 8.092], [10.296, 9.511, 9.603], [4.366, 7.527, 19.698], [5.686, 8.96, 18.935], [1.524, 9.389, 23.884], [5.284, 2.984, 15.073], [3.139, 9.284, 20.311], [0.34, 9.462, 19.833], [1.265, 6.051, 15.962], [6.767, 5.891, 23.887], [9.213, 10.398, 17.654], [4.575, 0.955, 16.298], [1.839, 7.639, 22.068], [9.582, 9.394, 23.835], [9.579, 5.898, 23.842], [4.106, 3.752, 17.754], [2.256, 10.362, 17.801], [5.62, 0.642, 23.456], [4.369, 4.149, 21.875], [8.211, 5.895, 22.365], [8.032, 9.625, 20.248], [7.568, 9.192, 17.222], [4.369, 0.642, 21.87], [7.095, 4.144, 22.072], [8.103, 6.922, 14.816], [7.094, 0.643, 22.071], [3.163, 5.796, 20.206], [4.325, 5.901, 23.833], [8.369, 8.875, 15.391], [2.923, 2.594, 20.248], [5.623, 4.143, 23.459], [6.321, 0.648, 19.899], [7.093, 7.643, 22.074], [10.33, 4.614, 16.188], [1.842, 0.642, 22.067], [9.621, 0.643, 21.881], [9.581, 2.393, 23.836], [6.768, 9.393, 23.887], [1.84, 4.145, 22.062], [2.957, 9.391, 22.351], [4.326, 9.394, 23.824], [9.51, 0.486, 19.56], [2.387, 0.591, 19.679], [0.377, 0.641, 23.462], [9.62, 4.145, 21.882], [5.619, 7.642, 23.46], [5.647, 5.837, 19.265], [0.377, 4.142, 23.463], [3.422, 7.905, 18.012], [0.374, 7.64, 23.466], [0.62, 1.681, 19.216], [1.523, 5.888, 23.886], [8.59, 7.774, 18.225], [1.524, 2.395, 23.879], [8.097, 1.849, 20.17], [7.156, 6.814, 16.596], [7.534, 5.715, 18.234], [2.96, 5.893, 22.354], [8.209, 9.393, 22.364], [4.326, 2.394, 23.824], [4.376, 4.152, 19.717], [6.768, 2.393, 23.883], [9.368, 4.873, 17.89], [5.607, 8.962, 16.088], [8.211, 2.393, 22.362], [9.762, 7.71, 19.824], [2.958, 2.394, 22.349], [5.784, 2.688, 19.543], [0.437, 10.264, 14.992], [9.622, 7.64, 21.881], [8.458, 6.023, 20.174], [4.268, 9.782, 17.505], [5.626, 2.441, 17.458], [4.369, 7.641, 21.872], [5.732, 4.165, 11.51], [3.267, 4.728, 15.575], [9.035, 0.05, 14.246], [1.309, 8.069, 17.022], [4.25, 0.695, 13.604], [9.613, 5.393, 11.967], [10.024, 6.933, 14.019], [0.559, 4.308, 19.522], [1.826, 10.166, 13.171], [0.889, 1.468, 16.587], [7.683, 3.136, 15.036], [0.679, 6.665, 19.022], [4.343, 0.752, 18.961], [9.806, 2.752, 15.58], [7.622, 3.703, 12.829], [1.24, 3.725, 17.34], [7.458, 1.143, 14.764], [6.704, 0.613, 17.92], [6.961, 3.851, 17.157], [4.611, 8.176, 13.503]]}, "structure_after_r2SCAN": {"cell_angstrom": [10.5, 10.5, 29.0], "elements": "O O O O Si Si O Si Si Si Si O O Si O O O O Si O O O Si O O O Si Si O Si Si Si Si O O O O Si O O O Si O Si O O O O Si O O O O O O Si Si O Si O O O O O Si O O O O Si O O Hf O O O O O O O O O O O O O O Hf O Hf O Hf O O Hf O O O O O Hf Hf O Hf O O O O O Hf O Hf Hf Hf O Hf O Hf O Hf O O O O O O Hf Hf Hf O Hf O O O Hf Hf Hf O O O O Hf Hf O Nd Nd In Nd O O O Nd Nd Nd In O O O O O O O O O", "tags": "11100110101111110100100100100100010101110111101110000011010011101010010111211112112221122211221212112121222222211222121212121112221211212112111211111111111111111111", "positions_angstrom": [[1.664, 3.948, 10.878], [1.74, 6.247, 12.54], [8.812, 4.303, 15.066], [1.158, 9.436, 7.19], [10.282, 9.322, 7.996], [5.66, 6.091, 12.616], [3.807, -0.211, 10.728], [3.871, 9.848, 6.504], [1.145, 2.962, 12.082], [7.702, 5.45, 6.456], [4.37, -0.002, 9.254], [3.533, 6.9, 10.405], [0.961, 6.494, 10.17], [2.072, 7.139, 11.187], [6.082, -0.934, 11.756], [10.09, 2.549, 11.704], [6.388, 6.367, 6.256], [1.006, 3.942, 13.444], [8.786, 3.986, 8.849], [4.925, 8.612, 6.334], [10.286, 4.416, 9.092], [4.45, 1.598, 8.826], [5.206, 7.167, 7.017], [9.731, 9.814, 12.338], [5.641, 7.363, 8.582], [8.546, 9.056, 5.416], [4.499, 7.047, 14.912], [4.771, 2.083, 7.312], [7.656, 3.997, 5.721], [1.134, 4.961, 9.74], [1.164, 9.407, 5.578], [3.706, 4.853, 7.912], [9.131, 0.048, 5.819], [4.81, 4.964, 9.155], [3.899, 6.18, 6.977], [8.117, 3.713, 10.297], [9.299, 10.493, 7.449], [8.918, 3.648, 11.793], [2.551, 1.097, 14.972], [4.447, 5.479, 15.206], [9.624, 7.906, 7.536], [9.264, 9.712, 10.798], [3.199, 7.944, 15.32], [6.97, 9.735, 10.418], [5.92, 9.979, 9.211], [0.422, 7.996, 5.17], [5.29, 1.548, 11.926], [6.018, 6.424, 11.019], [4.978, 6.517, 9.824], [3.931, 3.467, 7.081], [6.352, 2.299, 7.18], [4.395, 0.877, 6.269], [0.125, 0.099, 5.113], [2.744, 9.601, 5.32], [8.122, 0.415, 10.493], [4.813, 0.044, 12.003], [9.46, 7.758, 5.9], [1.889, 8.645, 11.494], [7.792, 2.586, 6.527], [8.871, 6.288, 5.68], [4.918, 4.676, 12.497], [8.094, 8.559, 10.449], [7.086, 6.041, 13.344], [8.246, 1.367, 5.537], [4.089, 0.695, 14.78], [8.867, 2.793, 7.738], [2.022, 1.702, 12.296], [2.251, 5.004, 8.611], [7.91, 5.144, 8.061], [0.427, 5.484, 13.121], [3.472, 9.816, 8.092], [10.375, 9.562, 9.599], [4.45, 6.36, 19.336], [5.843, 7.743, 18.635], [1.727, 8.223, 23.556], [5.037, 2.003, 14.909], [3.303, 8.081, 20.003], [0.587, 8.456, 19.623], [1.344, 5.032, 15.851], [6.97, 4.725, 23.559], [9.369, 9.706, 17.412], [4.624, -0.153, 16.046], [2.042, 6.473, 21.739], [9.785, 8.228, 23.506], [9.781, 4.732, 23.514], [4.313, 2.565, 17.446], [2.324, 9.299, 17.499], [5.822, -0.525, 23.128], [4.572, 2.982, 21.546], [8.414, 4.728, 22.037], [8.185, 8.494, 19.72], [7.778, 8.094, 17.41], [4.572, -0.525, 21.541], [7.297, 2.977, 21.743], [8.235, 6.215, 14.876], [7.296, -0.524, 21.743], [3.325, 4.569, 19.886], [4.528, 4.735, 23.504], [8.231, 8.158, 15.402], [3.118, 1.43, 19.94], [5.826, 2.977, 23.131], [6.371, -0.394, 19.612], [7.296, 6.477, 21.746], [10.47, 3.596, 16.077], [2.045, -0.525, 21.739], [9.824, -0.523, 21.553], [9.784, 1.226, 23.508], [6.97, 8.227, 23.559], [2.042, 2.979, 21.733], [3.16, 8.224, 22.023], [4.529, 8.228, 23.496], [9.698, -0.529, 19.334], [2.509, -0.613, 19.394], [0.579, -0.525, 23.134], [9.823, 2.979, 21.554], [5.821, 6.476, 23.132], [5.787, 4.623, 18.982], [0.58, 2.976, 23.135], [3.47, 6.774, 17.711], [0.577, 6.474, 23.137], [0.8, 0.659, 19.018], [1.726, 4.722, 23.557], [9.562, 7.054, 17.612], [1.726, 1.229, 23.55], [8.273, 0.792, 19.937], [7.482, 5.97, 16.814], [7.654, 4.46, 18.054], [3.162, 4.727, 22.026], [8.412, 8.227, 22.035], [4.529, 1.228, 23.495], [4.564, 2.942, 19.371], [6.97, 1.226, 23.555], [9.531, 3.601, 17.808], [5.649, 7.751, 15.866], [8.414, 1.226, 22.034], [10.135, 6.611, 19.464], [3.161, 1.228, 22.021], [6.003, 1.534, 19.113], [0.432, 9.394, 14.938], [9.824, 6.474, 21.553], [8.573, 5.095, 19.786], [4.364, 8.608, 17.194], [5.915, 1.283, 16.92], [4.571, 6.475, 21.543], [5.788, 3.365, 11.015], [3.303, 3.667, 15.634], [8.975, -0.547, 14.652], [1.292, 7.195, 16.466], [4.116, -0.239, 13.415], [9.676, 5.071, 12.074], [10.204, 6.403, 14.235], [0.906, 3.162, 19.336], [1.553, 10.121, 13.065], [0.936, 0.476, 16.575], [7.82, 2.51, 14.712], [0.97, 5.414, 18.934], [4.463, -0.491, 18.742], [9.909, 1.791, 15.231], [7.668, 3.196, 12.681], [1.479, 2.69, 17.106], [7.305, 0.586, 15.029], [6.791, -0.522, 17.648], [7.069, 2.908, 16.771], [4.777, 7.256, 13.298]]}, "notes_on_the_results": {"known_limit": "Where our DFT code holds a lanthanide's 4f shell in the core, it uses pslibrary's PAW files with an added f projector. That projector was set by agreement with VASP, so a repeat in VASP isn't wholly independent. "}, "run_times": ["melt and quench of 2 cells with the learned potential PET-MAD, 64 runs (164 atoms): 2,383 to 6,488 s each on 4 vCPUs (AMD EPYC, Intel Xeon).", "r²SCAN relaxation in our DFT code, 128 runs (164 atoms): 178 to 1,226 s each on 16 vCPUs (AMD EPYC, Intel Xeon).", "HSE06 single point in our DFT code, 4 runs (164 atoms): 500 to 1,017 s each on 16 vCPUs (AMD EPYC, Intel Xeon)."]}